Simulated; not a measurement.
{"formula": "PdAg4Au", "space_group": "C2/m", "property": "optical response and colour of a metal", "method": {"name": "r²SCAN", "program": "dft", "known_error": "In our tests on 21 metals, its reflectance near 633 nm missed the measured one by 4 percentage points in the median, but by 19 to 28 in copper, TiN and AuAl₂, and in an earlier test by 38 in VN."}, "notes": ["The spectrum is that of independent particles, without local fields or spin–orbit coupling. The free electrons' damping isn't calculated, but taken as 0.1 eV. The transitions between bands are smeared by 0.1 eV, and their lifetimes, which would smooth peaks and dips, are left out.", "A reflectance is a flat surface's at normal incidence, and the colour is that of its mirror reflection in daylight. They and ε are means over polarisations. The film is free-standing and has that mean ε, and the sunlight is AM1.5G. The sphere is far smaller than the wavelength, and a value for a range is a mean over photon energy.", "r²SCAN puts the filled d bands of Ag too high, so any transitions from them begin too low, in a true metal by some tenths of an eV.", "The lowest plasmon is taken as the first energy at which ε₁ rises through zero with an ε₂ under 2, or under 5 if that zero is sharp."], "values": {"unscreened_plasma_energy_of_free_electrons_eV": 7.06, "least_unscreened_plasma_energy_over_polarisations_eV": 6.62, "polarisation_of_plasmon_and_onset": "in the direction in which the crystal conducts best", "lowest_plasmon_eV": null, "interband_onset_eV": null, "reflectance_percent": {"450 nm": 54, "550 nm": 61, "633 nm": 67, "650 nm": 69}, "permittivity_at_633_nm": {"ε1": -9.3, "ε2": 9.2}, "interband_ε2": {"0.5 eV": 67, "0.75 eV": 38, "1 eV": 14, "1.25 eV": 8.0, "1.5 eV": 7.0, "2 eV": 8.6, "3 eV": 6.5, "5 eV": 4.2}, "plasmonic_quality_−ε1/ε2_at_633_nm": 1.0, "colour_CIELAB": {"L*": 83, "a*": 0, "b*": 7, "C*": 7}, "sunlight_absorbed_by_an_opaque_piece_percent": 26, "daylight_through_a_10_nm_film_percent": 39, "width_of_hyperbolic_range_eV": 0.0, "absorption_of_a_small_sphere_in_water_um2_per_um3": {"400 to 700 nm": 30, "700 to 1350 nm": 3.4}, "mean_interband_ε2_from_800_to_2500_nm": 23}, "structure": {"cell": {"a": 9.056, "b": 4.098, "c": 5.729, "beta": 107.83}, "sites": [["Pd", "2a", 0, 0, 0], ["Ag", "4i", 0.3333, 0, 0.164], ["Ag", "4i", 0.335, 0, 0.6702], ["Au", "2c", 0, 0, 0.5]], "relaxed_in": "r²SCAN", "starting_structure": "a calculated one from the Alexandria database"}, "ground_state": {"method": "r²SCAN", "program": "dft", "energy_above_hull_meV_per_atom": 0, "magnetic_order": "none"}, "notes_on_the_results": {"notes": ["The free electrons' plasma energy is 7.06 eV (7.7 at 29° from a, 6.8 at 47° from c and 6.6 along b). The plasmon is given for light polarised in the direction in which the crystal conducts best. That polarisation's ε₁ first rises through zero at 6.66 eV, but with an ε₂ of 2.9 that is too damped to count as a plasmon. With such a loss a zero counts only if its width is under a fifth of its energy, and this one's width is more than that energy. That polarisation has no plasmon up to 24 eV.", "Up to 8 eV, the mean ε₂ of the transitions between bands has a local peak of 9.0 at 2.2 eV. For light polarised in the direction in which the crystal conducts best, the ε₂ of the transitions between bands is already over 1 at 0.3 eV, the lowest energy that is looked at, so no onset is given.", "At 633 nm, depending on the polarisation, the reflectance runs from 65 to 70%, a contrast of 5 points.", "The absorption of a small sphere of it in water has no strong, clear peak between 0.5 and 5 eV, but rises to 92 μm² per μm³ by 5 eV. The sphere's plasmon needs ε₁ near −3.5 and a small ε₂.", "From 6.55 eV to 6.65 eV, ε₁ is negative for one polarisation and positive for another. But to count as hyperbolic it has to be larger in size than ε₂ in both, and no such range is 0.05 eV wide. Within that stretch it comes nearest at 6.62 eV, where ε is −0.02 + 2.9i at 29° from a and 0.02 + 2.9i at 47° from c."]}, "run_times": {"this_property": ["r²SCAN single point with independent-particle optics (6 atoms, 576 k-points, 94 bands, k·p interpolation between the k-points): 2.3 min on 4 vCPUs (AMD EPYC)."]}}